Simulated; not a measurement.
{"formula": "YScO2Se", "space_group": "P2_1/m", "property": "point defect", "of": {"defect": "Mg on Sc's site"}, "method": {"name": "HSE06 supercell at one k-point, with the atoms held where r²SCAN left them after a search in PBEsol, and corrected for its size", "program": "VASP 6.6.1, with our DFT code for the band gap and the permittivities, and pydefect 0.10.1 for the correction", "known_error": "Only two deep acceptors' levels were checked, which were 0.06 and 0.13 eV deeper than measured; it binds localised holes less deeply than our study in r²SCAN, by up to 2 eV in the widest gaps."}, "notes": ["Charges from +1 to −1 were calculated, in a supercell of 60 atoms whose images lie 10.1 Å apart. There, at one mean-value k-point, away from Γ, VASP relaxed nine defect structures with PBEsol, and then, with r²SCAN, the best at each charge that the defect held. A relaxation stops, often at its first step in the second functional, once it is predicted to gain under 4 meV more in the first or 8 meV in the second, and that gain is counted. One that runs out of steps may have up to 50 meV left. The size correction (after Kumagai and Oba) uses a static permittivity of 11 to 21 by axis.", "Only the nearest neighbours are listed, so longer bonds may be left out.", "The remaining notes are on the crystal's structure and ground state.", "The gap in r²SCAN is typically 20 to 30% too narrow, by our tests."], "caution": "Some of these results are doubtful; see the notes after them.", "values": {"host_band_gap_eV": 3.25, "stable_charges": [0, -1], "further_charges_may_be_stable": true, "transition_levels": [{"charges": "0/-1", "above_valence_band_eV": null, "below_conduction_band_eV": null}]}, "structure": {"cell": {"a": 6.378, "b": 3.935, "c": 7.322, "beta": 110.66}, "sites": [["Y", "2e", 0.1879, 0.25, 0.4343], ["Sc", "2e", 0.1562, 0.25, 0.9269], ["O", "2e", 0.9691, 0.25, 0.1038], ["O", "2e", 0.9861, 0.25, 0.6333], ["Se", "2e", 0.5328, 0.25, 0.2551]], "relaxed_in": "r²SCAN", "starting_structure": "a calculated one from the Alexandria database"}, "ground_state": {"method": "r²SCAN", "program": "our DFT code", "energy_above_hull_meV_per_atom": 5, "magnetic_order": "none"}, "notes_on_the_results": {"notes": ["VASP then ran HSE06 on two of the defect's structures and on the perfect cell, with the atoms held. Those are the states that were stable in r²SCAN or might become so, and the hybrid hasn't tested any other charge. The valence-band top is the perfect cell's highest level, moved by r²SCAN's step from its k-point to the true top, and the gap of 3.2 eV is HSE06's by our DFT code.", "As the Fermi level rises through the gap, the defect's charge goes from 0 to −1. (0/−1) isn't settled: at a charge of 0, the study in r²SCAN, with self-interaction taken out, traps its hole, and the hybrid binds it less than that study does, and by under 0.6 eV if at all, on a structure from that study. It isn't known whether the defect can turn positive.", "Counting from the valence-band top, the study from r²SCAN's energies, in the same gap, has (0/−1) at 0.38 eV. That study's energy at a charge of 0 isn't plain r²SCAN's, whose self-interaction tends to spread a carrier. The trapped hole's energy is taken from its orbital, as calculated in the same structure without that carrier.", "At a charge of −1, it has 4 O at 2.02 to 2.10 Å and 1 Se at 2.72 Å, where Sc had 4 O at 2.04 to 2.11 Å and 1 Se at 2.73 Å.", "In HSE06 some of the charge is in a band at a charge of 0, so that state is left out.", "With self-interaction taken out, the study in r²SCAN traps a hole 0.38 eV from the valence-band top, at a charge of 0. Methods can differ by half an eV or more on such a carrier, even on one structure.", "These further numbers aren't settled. A state at a charge of 0 isn't counted, since some of the charge is in a band. If it is counted, then by HSE06's own states, at 0 and −1, (0/−1) lies 0.12 eV above the valence-band top. The energy of so spread a hole depends on the cell. At its one k-point, the perfect crystal's highest filled level lies 0.18 eV below the valence-band top, and the hole gains up to 0.13 eV by exchange with itself.", "No starting structure put a second hole into the first one's distortion, so a state with two may lie lower than any here, which would deepen its level or add one.", "HSE06 often makes so wide a gap too narrow, by a few tenths of an eV or, in the widest, by over 2 eV, so levels may lie further from one edge or both than is given, and one just inside the true gap may be missed."]}, "run_times": {"this_property": ["Our DFT code, r²SCAN single point (10 atoms, 54 k-points): 9 s on 4 vCPUs (AMD EPYC).", "Our DFT code, HSE06 single point with band energies (10 atoms, 54 k-points, bands at 3 k-points): 46 s on 16 vCPUs (AMD EPYC).", "Our DFT code, r²SCAN single point with band energies (10 atoms, 120 k-points, bands at 4 k-points): 12 s on 4 vCPUs (AMD EPYC).", "Our DFT code, r²SCAN DFPT Γ-point phonons, permittivity and Born charges with their ground state (10 atoms, 54 k-points, further k-points of its own for the field's response): 26 s on 16 vCPUs (AMD EPYC).", "pydefect, finite-size charge corrections, 15 runs: 1 to 5 s each on 4 vCPUs (AMD EPYC), summing to 37 s.", "Its runs, timed or not, include those on the perfect crystal, and the semilocal search for the defect's structures."]}}